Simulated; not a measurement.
{"formula": "InAs", "space_group": "F-43m", "property": "a dopant's or impurity's charge states, levels and formation energy", "of": {"defect": "Pd on In's site"}, "series": ["Guests on In's site in InAs (F-43m)", "Pd on In's site in different crystals"], "results": {"r²SCAN+rVV10": {"method": {"name": "r²SCAN+rVV10 supercell at one k-point, searched from several starting structures in PBEsol, corrected for its size, and set against HSE06's band edges, with the energies of the states that are stable or nearly so from a larger supercell of 128 atoms at four k-points", "program": "VASP 6.6.1 for the supercells and the alignment of the band edges, and our DFT code for the host's permittivities, gap in HSE06 and competing phases, with our own scripts for the search, the relaxations and the size correction", "known_error": "As it's run here, against 33 measured levels of 4d and 5d metals on a site (21 in Si or Ge), this method was 0.18 eV off on average, or 14% of the gap (35% at worst), and mostly too high, where guessing mid-gap is 26% off. Any that it didn't find in the gap (5) count as at its edge. That passed our mark. For impurities of all sorts it missed our pass mark in Ge, since it lacked over a fifth of the levels and it often mistook the change from one guest to another: 29 levels were 24% of the gap off on average, and mostly too high. The tests of the method as it's run here weren't blind: the calculation, and our rules for which values count, were refined after results on those cases had been seen, though nothing was fitted to them. Formation energies were checked only for 8 interstitial 3d metals in Si, and were 0.43 eV (16%) from measured ones on average, and mostly too low.", "formation_energies": "They are VASP's, all raised by 0.03 eV, which is our DFT code's difference from it on single points at a charge of 0, each with its own elements. That is because VASP's PAW files here are lighter."}, "values": {"host_band_gap_in_HSE06_eV": 0.43, "stable_charges": [0], "transition_levels": [], "formation_energy_with_fermi_level_at_valence_band_top_eV": {"0": 2.19, "-1": 2.75, "-2": 3.72}, "formation_energy_with_fermi_level_in_mid_gap_eV": 2.19, "growth_for_these_energies": {"favours_the_defect": "most", "chemical_potentials_from_elements_at_0_K_eV": {"Pd": -0.66, "In": -0.51}, "in_equilibrium_with": ["solid PdAs₂ from the Materials Project", "solid PdIn from the Materials Project"]}, "unpaired_electrons": {"0": 1}}, "bader_charges": {"method": "Bader's partition of r²SCAN+rVV10's density in our DFT code, on VASP's structures and spins, in units of e. They are usually much smaller than formal charges.", "by_the_cell's_charge": {"0": {"guest": -0.09, "atom_that_it_replaces": 0.84, "nearest_neighbours": [{"element": "As", "count": 4, "mean_charge": -0.58, "in_the_perfect_crystal": -0.84}]}}}, "second_code": {"method": "Our DFT code repeated the stable states in r²SCAN+rVV10 as single points on VASP's structures and spins, with its own PAW files and its own energies of the elements. It then searched each for a lower electronic state, with the spin free and the atoms held. The structures, the band edges, any change in a larger supercell and any hydrogen-like estimate are taken from the first calculation, so those aren't checked.", "formation_energy_from_the_elements_in_mid_gap": {"VASP_eV": 2.01, "dft_eV": 2.04, "difference_as_percent": 1.6}, "search_by_charge": {"0": "It found no state more than 0.05 eV lower."}}}, "HSE06": {"method": {"name": "HSE06 supercell at one k-point, with the atoms relaxed from where r²SCAN+rVV10 left them after a search in PBEsol, and also from where the other hybrid did, and corrected for its size, with r²SCAN+rVV10's changes of energy in a larger supercell of 128 atoms at four k-points", "program": "Our DFT code, after the semilocal runs in VASP 6.6.1, with our own scripts for the search, the relaxations and the size correction", "known_error": "As it's run here, against 33 measured levels of 4d and 5d metals on a site (21 in Si or Ge), this method was 0.12 eV off on average, or 10% of the gap (32% at worst), and mostly too high, where guessing mid-gap is 26% off. Any that it didn't find in the gap (6) count as at its edge. That passed our mark. For impurities of all sorts it missed our pass mark in Ge, since it lacked over a fifth of the levels and it often mistook the change from one guest to another: 30 levels were 24% of the gap off on average, and mostly too high. The tests of the method as it's run here weren't blind: the calculation, and our rules for which values count, were refined after results on those cases had been seen, though nothing was fitted to them."}, "values": {"host_band_gap_eV": 0.43, "stable_charges": [0], "further_charges_may_be_stable": true, "transition_levels": []}}, "DD-RSH-CAM": {"method": {"name": "DD-RSH-CAM supercell at one k-point, with the atoms relaxed from where r²SCAN+rVV10 left them after a search in PBEsol, and corrected for its size, with r²SCAN+rVV10's changes of energy in a larger supercell of 128 atoms at four k-points", "program": "Our DFT code, after the semilocal runs in VASP 6.6.1, with our own scripts for the search, the relaxations and the size correction", "known_error": "As it's run here, against 31 measured levels of 4d and 5d metals on a site (21 in Si or Ge), this method was 0.17 eV off on average, or 13% of the gap (32% at worst), and mostly too high, where guessing mid-gap is 25% off. Any that it didn't find in the gap (6) count as at its edge. That passed our mark. It gave no value for 2 more. For impurities of all sorts it missed our pass mark in Ge, since it lacked over a fifth of the levels and it often mistook the change from one guest to another: 30 levels were 23% of the gap off on average, and mostly too high. The tests of the method as it's run here weren't blind: the calculation, and our rules for which values count, were refined after results on those cases had been seen, though nothing was fitted to them."}, "values": {"host_band_gap_eV": 0.53, "stable_charges": [0, -1], "further_charges_may_be_stable": true, "transition_levels": [{"charges": "0/-1", "above_valence_band_eV": 0.48, "below_conduction_band_eV": 0.06}]}}}, "formation_energy_from_the_elements_in_mid_gap": {"about": "The guest comes from its element at 0 K, and any atom that it replaces returns to its own, so no compound limits their chemical potentials. The Fermi level is in the middle of HSE06's gap, and each method has its own lowest charge there. The elements have r²SCAN's structures and magnetic orders in each method, but for weak moments and moves worth under 0.05 eV, and any change that r²SCAN found in a larger supercell is added in each. Unless it's noted otherwise, the r²SCAN and rev-vdW-DF2 values are VASP's, shifted by our DFT code's difference from it on single points in r²SCAN. The HSE06 value comes from the same code and supercells as its levels, with no dispersion forces. The rev-vdW-DF2 value comes from single points in VASP on r²SCAN's structures and spins, at each charge within 0.5 eV of the lowest in r²SCAN. HSE06's and rev-vdW-DF2's formation energies haven't been checked against measurements. HSE06's value rests on elemental Pd, and a hybrid is poorly suited to a metal with partly filled d bands.", "r²SCAN+rVV10": {"program": "VASP, shifted towards our DFT code", "charge": 0, "energy_eV": 2.04}, "HSE06": {"program": "our DFT code", "charge": 0, "energy_eV": 1.89, "by_charge_with_fermi_level_at_valence_band_top_eV": {"0": 1.89}}, "rev-vdW-DF2": {"program": "VASP, shifted towards our DFT code", "charge": 0, "energy_eV": 1.37}, "agreement": {"on_the_sign": "they agree", "spread_eV": 0.67, "spread_as_percent_of_the_mean_size": 38}}, "explaining_quantities": {"about": "These are for the first supercell, and the charges that came out stable, except those whose energy is only an estimate. Each functional relaxes from the last one's structure, and stops once it's predicted to gain under 8 meV more (16 in r²SCAN, after its first step), so distances may be a few hundredths of an Å off its own minimum, or still the last one's. One k-point can split bonds that should be equal, by as much as 6% for a soft centre in a narrow gap, and so a splitting of that size doesn't show a real distortion. A guest's move off its site may be false too. Orbitals are Kohn–Sham ones at the supercell's one k-point, which misses the band edges, and count from that functional's own valence-band top with no correction for the cell's charge, so they aren't transition levels. The nearest atoms needn't all be bonded.", "host_band_edges_on_r²SCAN+rVV10's_structure_with_the_mean_potentials_aligned": {"r²SCAN+rVV10": {"valence_band_top_eV": 0.0, "conduction_band_bottom_eV": 0.13}, "HSE06": {"conduction_band_bottom_eV": 0.26}}, "host_static_permittivity_in_HSE06_principal_values": [14.7, 14.7, 14.7], "r²SCAN+rVV10": {"moments_and_shares": "within VASP's atomic spheres", "nearest_atoms_of_the_replaced_atom_Å": {"As": [2.63, 2.63, 2.64, 2.64]}, "by_charge": {"0": {"nearest_atoms_Å": {"As": [2.44, 2.44, 2.45, 2.45]}, "guest_off_its_site_Å": 0.03, "the_cell's_moment_μB": 1, "moment_on_the_guest_μB": 0.31, "highest_filled_orbital": {"eV": 0.06, "percent_on_the_guest": 32}, "lowest_empty_orbital": {"eV": 0.37, "percent_on_the_guest": 39}}}}, "HSE06": {"moments_and_shares": "Hirshfeld's and Voronoi's, in our DFT code", "nearest_atoms_of_the_replaced_atom_Å": {"As": [2.63, 2.63, 2.64, 2.64]}, "by_charge": {"+1": {"is_settled": false, "nearest_atoms_Å": {"As": [2.43, 2.43, 2.48, 2.48]}, "largest_move_of_a_host_atom_Å": 0.26, "the_cell's_moment_μB": 0, "highest_filled_orbital": {"eV": -0.35, "percent_on_the_guest": 5}, "lowest_empty_orbital": {"eV": 0.54, "percent_on_the_guest": 23}}, "0": {"nearest_atoms_Å": {"As": [2.46, 2.46, 2.46, 2.46]}, "guest_off_its_site_Å": 0.05, "the_cell's_moment_μB": 1, "moment_on_the_guest_μB": 0.35, "highest_filled_orbital": {"eV": -0.06, "percent_on_the_guest": 18}, "lowest_empty_orbital": {"eV": 0.62, "percent_on_the_guest": 20}}}}, "DD-RSH-CAM": {"moments_and_shares": "Hirshfeld's and Voronoi's, in our DFT code", "nearest_atoms_of_the_replaced_atom_Å": {"As": [2.63, 2.63, 2.64, 2.64]}, "by_charge": {"+1": {"is_settled": false, "nearest_atoms_Å": {"As": [2.42, 2.43, 2.47, 2.47]}, "guest_off_its_site_Å": 0.17, "largest_move_of_a_host_atom_Å": 0.27, "the_cell's_moment_μB": 0, "highest_filled_orbital": {"eV": -0.34, "percent_on_the_guest": 6}, "lowest_empty_orbital": {"eV": 0.62, "percent_on_the_guest": 20}}, "0": {"nearest_atoms_Å": {"As": [2.45, 2.45, 2.45, 2.46]}, "guest_off_its_site_Å": 0.04, "the_cell's_moment_μB": 1, "moment_on_the_guest_μB": 0.41, "highest_filled_orbital": {"eV": -0.08, "percent_on_the_guest": 15}, "lowest_empty_orbital": {"eV": 0.65, "percent_on_the_guest": 17}}, "-1": {"nearest_atoms_Å": {"As": [2.46, 2.46, 2.49, 2.48]}, "guest_off_its_site_Å": 0.07, "largest_move_of_a_host_atom_Å": 0.19, "the_cell's_moment_μB": 2, "moment_on_the_guest_μB": 0.74, "highest_filled_orbital": {"eV": 0.14, "percent_on_the_guest": 9}, "lowest_empty_orbital": {"eV": 1.08, "percent_on_the_guest": 32}}}}}, "structure": {"host": {"relaxed_in": "r²SCAN+rVV10", "relaxed_by": "our DFT code", "cell": {"a": 6.082}, "sites": [["In", "4a", 0, 0, 0], ["As", "4c", 0.25, 0.25, 0.25]], "starting_structure": "a measured one from the Crystallography Open Database"}, "defect_in_r²SCAN+rVV10": {"supercell_vectors_Å": [[9.123, 0.0, -9.123], [0.0, 9.123, -9.123], [9.123, 9.123, 0.0]], "the_16_nearest_atoms_from_the_guest_by_charge_Å": {"0": [["As", -1.45, 1.32, -1.46], ["As", 1.44, 1.32, 1.46], ["As", 1.38, -1.46, -1.4], ["As", -1.39, -1.46, 1.4], ["In", -3.0, 2.97, -0.03], ["In", 3.02, 2.97, 0.07], ["In", 3.0, 0.01, -2.99], ["In", -0.04, 2.98, -3.01], ["In", -2.98, 0.01, 3.01], ["In", 0.07, 2.98, 3.03], ["In", 3.02, -3.02, 0.02], ["In", -3.01, -3.03, 0.0], ["In", 0.0, -3.03, -3.02], ["In", 0.01, -3.02, 3.03], ["In", -3.05, 0.0, -3.05], ["In", 3.04, 0.02, 3.05]]}}}, "notes": {"on all the methods": ["Charges from +1 to −3 were calculated, in a supercell of 54 atoms whose images lie 12.9 Å apart. There, at one mean-value k-point, away from Γ, VASP relaxed 38 defect structures with PBEsol, and then, with r²SCAN+rVV10, the best at each charge that the defect held. A relaxation stops, often at its first step in the second functional, once it is predicted to gain under 4 meV more in the first or 8 meV in the second (16 after its first step), and that gain is counted. One that runs out of steps may have up to 50 meV left. The size correction (after Kumagai and Oba) uses a static permittivity of 14.7, from our DFT code's perturbation theory with HSE06. Of the structures in PBEsol, 20 began from random distortions, at charges of +1, 0 and −1. Where PBEsol left other forms near the best there, the lowest few were relaxed in r²SCAN+rVV10 too. That stage found no clearly lower state that is counted.", "Only the nearest neighbours are listed, so longer bonds may be left out.", "Every value leaves out spin–orbit coupling, which in r²SCAN+rVV10 narrows the host's gap by 0.11 eV (80%).", "The host was relaxed with its symmetry kept. On a coarser k-mesh that both codes took, VASP's gap with the supercell's PAW files differs from our DFT code's in HSE06 by −0.006 eV (−1.5%), and in DD-RSH-CAM by −0.042 eV (−7.8%). The conduction-band bottom is set by our DFT code's gap, so depths below it from VASP's cells would change by as much against VASP's own.", "DD-RSH-CAM's share of exact exchange comes from the electronic permittivity in HSE06, since r²SCAN nearly closes the gap, and wasn't made self-consistent. Fitted to the screening in the random-phase approximation on r²SCAN's bands, its inverse range is 1.17 Å⁻¹.", "Spin–orbit coupling closes the host's gap in r²SCAN, or nearly does, and may invert its bands, so that gap's change may understate how far the edges move.", "The search can still miss a lower structure. In 91 settled defects of a random sample, twelve further random starting structures at each charge that they held lowered the least energy at some Fermi level by over 0.1 eV in 11, in r²SCAN's first supercell. The median of those falls was 0.4 eV (17% of the gap), and the largest 1.9 eV. Counting unstable charges too, 27 of 424 states fell by over 0.1 eV. This record's values include no such further random structures.", "To scale any error here, 0.1 eV is 23% of this crystal's gap in HSE06. The tests and other runs of ours that the methods' notes cite mostly used earlier builds of the programs."], "on r²SCAN+rVV10": ["Aligned by the mean electrostatic potential, HSE06's valence-band top lies 0.16 eV below r²SCAN+rVV10's, and its conduction-band bottom 0.14 eV above r²SCAN+rVV10's, whose gap is 0.13 eV with the supercell's settings. Unless it is said below, a deep level stays put while those edges move, so its depth changes by that edge's shift.", "With r²SCAN+rVV10, VASP also relaxed the states that are stable or nearly so in a larger supercell, of 128 atoms whose images lie 17.2 Å apart, and corrected them likewise. That changed their energies by +0.12 eV at +1, +0.18 eV at 0 and +0.21 eV at −1. In that cell they and the perfect crystal were last relaxed with four k-points in place of one, which by itself changed their energies by up to 0.04 eV, except that a state with a trapped or a widely spread carrier kept one, and takes that change from a state without it. The results include those changes, while the structures are the first cell's. Any other charge takes the change of the nearest one that was repeated. Counting from the valence-band top, the first cell alone gave no level in the gap. A still larger cell might move the formation energy by up to as much again, either way.", "The defect is neutral at every Fermi level, with no level in the gap. No positive state was found to be stable in the gap (though the crossing (+1/0) lies only 0.07 eV inside the valence band). No negative state was found to be stable in the gap (though the crossing (0/−1) lies only 0.14 eV inside the conduction band).", "At a charge of 0, with one unpaired electron and 44% of the atoms' spin on one Pd, it has 4 As at 2.45 Å, where In had 4 As at 2.63 Å.", "Where Pd has a partly filled d or f shell, its levels are less sure, since r²SCAN misplaces such a shell. No sure result came of the search for a distortion that traps a hole at a charge of −1, so a lower state at a charge of 0 may have been missed.", "These further numbers aren't settled. At a charge of 0 the search for a trapped hole found one that is bound by 0.25 eV, but its level reached the gap's other edge, where this method can't follow it.", "These numbers aren't settled, and are only for information. With the Fermi level at the valence-band top, the formation energy came out at 2.25 eV at a charge of +1.", "With the Fermi level at the valence-band top, the formation energy is 5.22 eV at a charge of −3. By these runs that charge is never stable, and in a larger cell the defect may not keep it.", "The chemical potentials rest on energies at 0 K in r²SCAN+rVV10, by our DFT code, of the elements, the host and any competing phases, each relaxed within its symmetry and searched for lower magnetic states in small cells. Those phases were picked from lists of known and predicted crystals by earlier calculations and learned potentials' estimates, so one may have been missed. Unmeasured cells that seem to be only the host with a little of the guest weren't counted."], "on HSE06": ["Our DFT code then relaxed the perfect cell and eight of the defect's structures in HSE06, on the same lattice but without dispersion forces. The perfect cell's atoms hardly moved. The valence-band top is the perfect cell's highest level, moved by HSE06's step from its k-point to the true top, and the gap of 0.4 eV is HSE06's by our DFT code.", "A charge of +1 isn't counted, since its last carriers may belong to the host, and stay near the defect only in so small a cell. But it may be a real state of the defect.", "At each structure's end our DFT code searched for a lower electronic state, with the net spin free. The atoms were held in that search, so it can miss a state that is lower only once they have moved. For the states that count it found none more than 0.03 eV lower.", "At a charge of −1 the defect was also relaxed from the structure and spin that it has in DD-RSH-CAM, which gave no clearly lower state that it holds tightly.", "With r²SCAN+rVV10, VASP also relaxed the states that are stable or nearly so in a larger supercell, of 128 atoms whose images lie 17.2 Å apart, and corrected them likewise. That changed their energies by +0.12 eV at +1, +0.18 eV at 0 and +0.21 eV at −1. In that cell they and the perfect crystal were last relaxed with four k-points in place of one, which by itself changed their energies by up to 0.04 eV, except that a state with a trapped or a widely spread carrier kept one, and takes that change from a state without it. HSE06 wasn't run in that cell, and its energies at those charges are given the same changes. Any other charge takes the change of the nearest one that was repeated.", "As the Fermi level rises through the gap, the defect's charge seems to go from +1 to 0. (+1/0) isn't settled, and came out 0.18 eV above the valence-band top and 0.24 eV below the conduction-band bottom. No negative state was found to be stable in the gap (though the crossing (0/−1) lies only 0.06 eV inside the conduction band).", "Counting from the valence-band top, the study from r²SCAN+rVV10's energies, in the same gap, has no level in the gap.", "At a charge of 0, with one unpaired electron and 33% of the atoms' spin on one Pd, it has 4 As at 2.46 Å, where In had 4 As at 2.63 Å. At a charge of +1, it has 4 As at 2.43 to 2.48 Å, where In had 4 As at 2.63 Å.", "The defect's own relaxation in HSE06 gained 0.01 eV at +1, 0.01 eV at 0, 0.02 eV at −1, 0.01 eV at −2 and 0.01 eV at −3.", "The following capture's numbers are only for information, and aren't settled, since one of its two states isn't counted as stable. At a charge of +1 the defect can capture an electron from the conduction-band bottom, which frees 0.24 eV. The atoms then move, by 3.9 amu^½ Å in mass-weighted distance, and give 0.16 eV to phonons, so the emission peaks at 0.09 eV. Of that relaxation, 0.02 eV is the correction for the cell's size, mostly for the ions' polarisation beyond it. The motion and its forces are only those within the cell. By the forces that set off that motion, the phonons' mean energy is 17 meV, and so the Huang–Rhys factor is 9.2. That makes the band 0.12 eV wide at half its height in the cold, and 0.22 eV at 300 K. The two states' parabolas cross 0.01 eV up, which is the classical barrier to capture without light. Any error in HSE06's gap passes into these energies.", "Where Pd has a partly filled d or f shell, its levels are less sure, since its starting structures and spins come from semilocal functionals, and a hybrid too can misplace such a shell. No sure result came of the search for a distortion that traps a hole at a charge of −1, so a lower state at a charge of 0 may have been missed."], "on DD-RSH-CAM": ["Our DFT code then relaxed the perfect cell and seven of the defect's structures in DD-RSH-CAM, on the same lattice but without dispersion forces. The perfect cell's atoms hardly moved. The valence-band top is the perfect cell's highest level, moved by DD-RSH-CAM's step from its k-point to the true top, and the gap of 0.5 eV is DD-RSH-CAM's by our DFT code. DD-RSH-CAM's share of exact exchange falls from 100% at short range to 8% at long range, which is the inverse of the crystal's electronic permittivity, and is half way between at 0.4 Å.", "A charge of +1 isn't counted, since its last carriers may belong to the host, and stay near the defect only in so small a cell. But it may be a real state of the defect.", "At each structure's end our DFT code searched for a lower electronic state, with the net spin free. The atoms were held in that search, so it can miss a state that is lower only once they have moved. For the states that count it found none more than 0.03 eV lower.", "With r²SCAN+rVV10, VASP also relaxed the states that are stable or nearly so in a larger supercell, of 128 atoms whose images lie 17.2 Å apart, and corrected them likewise. That changed their energies by +0.12 eV at +1, +0.18 eV at 0 and +0.21 eV at −1. In that cell they and the perfect crystal were last relaxed with four k-points in place of one, which by itself changed their energies by up to 0.04 eV, except that a state with a trapped or a widely spread carrier kept one, and takes that change from a state without it. DD-RSH-CAM wasn't run in that cell, and its energies at those charges are given the same changes. Any other charge takes the change of the nearest one that was repeated.", "As the Fermi level rises through the gap, the defect's charge seems to go from +1 to 0, then −1. (+1/0) isn't settled, and came out 0.21 eV above the valence-band top and 0.32 eV below the conduction-band bottom. (0/−1) lies 0.48 eV above the valence-band top and 0.06 eV below the conduction-band bottom.", "Counting from the valence-band top, the study from r²SCAN+rVV10's energies, in HSE06's gap of 0.4 eV, has no level in the gap.", "At a charge of −1, with two unpaired electrons and 37% of the atoms' spin on one Pd, it has 4 As at 2.46 to 2.49 Å, where In had 4 As at 2.63 Å. At a charge of 0, with one unpaired electron and 37% of the atoms' spin on one Pd, it has 4 As at 2.45 Å, where In had 4 As at 2.63 Å. At a charge of +1, it has 4 As at 2.42 to 2.47 Å, where In had 4 As at 2.63 Å.", "The defect's own relaxation in DD-RSH-CAM gained 0.01 eV at +1, 0.01 eV at 0, 0.01 eV at −1, 0.01 eV at −2 and 0.00 eV at −3.", "The following capture's numbers are only for information, and aren't settled, since one of its two states isn't counted as stable. At a charge of +1 the defect can capture an electron from the conduction-band bottom, which frees 0.32 eV. The atoms then move, by 4.0 amu^½ Å in mass-weighted distance, and give 0.15 eV to phonons, so the emission peaks at 0.18 eV. Of that relaxation, 0.02 eV is the correction for the cell's size, mostly for the ions' polarisation beyond it. The motion and its forces are only those within the cell. By the forces that set off that motion, the phonons' mean energy is 17 meV, and so the Huang–Rhys factor is 8.5. That makes the band 0.12 eV wide at half its height in the cold, and 0.21 eV at 300 K. The two states' parabolas cross 0.05 eV up, which is the classical barrier to capture without light. Any error in DD-RSH-CAM's gap passes into these energies.", "Where Pd has a partly filled d or f shell, its levels are less sure, since its starting structures and spins come from semilocal functionals, and a hybrid too can misplace such a shell. No sure result came of the search for a distortion that traps a hole at a charge of −1, so a lower state at a charge of 0 may have been missed.", "The level (0/−1) lies so near the conduction-band bottom that the charge −1 may not be stable."]}, "run_times": ["HSE06 single point, with a search for lower states, in our DFT code (54 atoms): 13 s on one H200.", "HSE06 relaxation, with a search for lower states, in our DFT code (54 atoms): 10 s on one H200.", "HSE06 band edges of the host in our DFT code (2 atoms): 17 s on 16 vCPUs (Intel Xeon).", "HSE06 relaxation, with a search for lower states, in our DFT code, 8 runs (54 atoms): 382 to 4,135 s each on 8 vCPUs (AMD EPYC, Intel Xeon).", "DD-RSH-CAM single point, with a search for lower states, in our DFT code (54 atoms): 30 s on one H200.", "DD-RSH-CAM relaxation, with a search for lower states, in our DFT code (54 atoms): 12 s on one H200.", "DD-RSH-CAM band edges of the host in our DFT code (2 atoms): 13 s on 16 vCPUs (AMD EPYC).", "DD-RSH-CAM relaxation, with a search for lower states, in our DFT code, 7 runs (54 atoms): 721 to 2,199 s each on 8 vCPUs (AMD EPYC, Intel Xeon).", "HSE06 single point, with a search for lower states, in our DFT code (54 atoms): 1,835 s on 8 vCPUs (Intel Xeon).", "DD-RSH-CAM single point, with a search for lower states, in our DFT code (54 atoms): 2,583 s on 8 vCPUs (Intel Xeon).", "HSE06 single point of a reference in our DFT code, 2 runs (1 atoms): 12 to 24 s each on 8 vCPUs (AMD EPYC).", "r²SCAN+rVV10 single point, with a search for lower states, in our DFT code, 2 runs (54 atoms): 44 to 123 s each on 8 vCPUs (AMD EPYC, Intel Xeon).", "r²SCAN+rVV10 single point of a reference in our DFT code, 2 runs (1 atoms): 3 to 4 s each on 8 vCPUs (AMD EPYC, Intel Xeon)."]}